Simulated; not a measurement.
{"formula": "Ni2FeS4", "space_group": "Fd-3m", "property": "orbital make-up of the electronic states", "method": {"name": "r²SCAN, with Löwdin's projections of the states", "program": "our DFT code", "known_error": "In our tests on 61 crystals, our DFT code and VASP agreed within 0.05 eV on a centre and 1 point on a share nine times in ten, but another choice of orbitals often changes a share by 10 to 60% of itself, and typically moves a centre by 0.1 eV, or by 0.3 for an early metal's d and 0.7 for a metal's p."}, "notes": ["Our DFT code projects the states on free atoms' orbitals, made orthogonal by Löwdin's method, and our own script averages over energy, so counts and shares are approximate.", "A shell's centre is the mean energy of the middle 80% of its filled states, over all its element's atoms, and its marks are the means around their 10% and 90% points. Its count includes its share of the bonds, so a formally empty shell has one too.", "Energies are from the Fermi level, and states are counted down to −12 eV, or −17 for S 3p. A shell may have gaps between its marks, so its centre is a mean and needn't be a level. Weight in a distant band can pull a mark far out, and the centre too.", "Densities of states are of both spins, and are converged to about 5%, except beside narrow peaks and in dips. Those at the Fermi level are averaged over about 0.1 eV, so beside a steep edge they take in its tail.", "The rest of the states lies in shells that aren't named, such as most elements' outer s, or in no orbital, as between the atoms. Most metals' empty p shells aren't projected on, so their neighbours' counts and shares take in part of that weight.", "The remaining notes are on the crystal's structure and ground state.", "Without a U, r²SCAN can turn an insulating sulfide or selenide with moments into a metal, as r²SCAN did GaV₄S₈ in our tests, though most such metals had no gap in HSE06 either.", "r²SCAN can give a metal moments that are too large, or that the real one lacks, and can choose the wrong order."], "values": {"filled_shells": {"Ni 3d": {"electrons_per_atom": 8.5, "centre_eV": -2.53, "lower_mark_eV": -4.7, "upper_mark_eV": -1.1}, "Fe 3d": {"electrons_per_atom": 6.3, "centre_eV": -3.42, "lower_mark_eV": -5.3, "upper_mark_eV": -0.8}, "S 3p": {"electrons_per_atom": 4.7, "centre_eV": -3.75, "lower_mark_eV": -6.1, "upper_mark_eV": -1.0}}, "states_at_the_fermi_level_per_eV_per_atom": 0.45, "mean_states_per_eV_per_atom_in_ranges_from_the_fermi_level": {"−1.5 to 0 eV": 0.66, "−0.3 to 0 eV": 0.49, "0 to 0.3 eV": 0.36, "0 to 1.5 eV": 0.48}, "shares_at_the_fermi_level_percent": {"S 3p": 56, "Ni 3d": 21, "Fe 3d": 20, "the rest": 4}, "states_at_the_fermi_level_per_eV_per_atom_of_its_element": {"Ni 3d": 0.33, "Fe 3d": 0.62, "S 3p": 0.44}}, "structure": {"origin_choice": 2, "cell": {"a": 9.639}, "sites": [["Ni", "16c", 0, 0, 0], ["Fe", "8b", 0.375, 0.375, 0.375], ["S", "32e", 0.2408, 0.2408, 0.2408]], "relaxed_in": "r²SCAN", "starting_structure": "a calculated one from the Alexandria database"}, "ground_state": {"method": "r²SCAN", "program": "our DFT code", "energy_above_hull_meV_per_atom": 0, "magnetic_order": "ferrimagnetic"}, "notes_on_the_results": {"notes": ["Within 1.5 eV of the Fermi level the density of states, per eV and atom and averaged over about 0.1 eV, is highest (1.20) at −0.90 eV. It stays above half of that from −1.03 to −0.78 eV. Within 1.5 eV of the Fermi level it is lowest (0.051) at +0.60 eV."]}, "run_times": {"this_property": ["Our DFT code, r²SCAN single point with density of states (14 atoms, 7×7×7 k-mesh, 12×12×12 k-mesh for the density of states, spin-polarised): 29 s on 16 vCPUs (AMD EPYC)."]}}